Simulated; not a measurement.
{"formula": "Mg3Ag2Bi", "space_group": "P4/mmm", "property": "orbital make-up of the electronic states", "method": {"name": "r²SCAN, with Löwdin's projections of the states", "program": "our DFT code", "known_error": "In our tests on 61 crystals, our DFT code and VASP agreed within 0.05 eV on a centre and 1 point on a share nine times in ten, but another choice of orbitals often changes a share by 10 to 60% of itself, and typically moves a centre by 0.1 eV, or by 0.3 for an early metal's d and 0.7 for a metal's p."}, "notes": ["Our DFT code projects the states on free atoms' orbitals, made orthogonal by Löwdin's method, and our own script averages over energy, so counts and shares are approximate.", "A shell's centre is the mean energy of the middle 80% of its filled states, over all its element's atoms, and its marks are the means around their 10% and 90% points. Its count includes its share of the bonds, so a formally empty shell has one too.", "Energies are from the Fermi level, and states are counted down to −12 eV, or −17 for Bi 6s and Bi 6p. A shell may have gaps between its marks, so its centre is a mean and needn't be a level. Weight in a distant band can pull a mark far out, and the centre too.", "Densities of states are of both spins, and are converged to about 5%, except beside narrow peaks and in dips. Those at the Fermi level are averaged over about 0.1 eV, so beside a steep edge they take in its tail.", "These states are calculated without spin–orbit coupling, which would split Bi 6p."], "caution": "Some of these results are doubtful; see the notes after them.", "structure": {"cell": {"a": 3.358, "c": 11.162}, "sites": [["Mg", "1a", 0, 0, 0], ["Mg", "2g", 0, 0, 0.2882], ["Ag", "2h", 0.5, 0.5, 0.1421], ["Bi", "1d", 0.5, 0.5, 0.5]], "relaxed_in": "r²SCAN", "starting_structure": "a calculated one from the Alexandria database"}, "values": {"filled_shells": {"Ag 4d": {"electrons_per_atom": 9.9, "centre_eV": -5.47, "lower_mark_eV": -6.1, "upper_mark_eV": -4.8}, "Bi 6s": {"electrons_per_atom": 1.9, "centre_eV": -11.2, "lower_mark_eV": -12.8, "upper_mark_eV": -6.0}, "Bi 6p": {"electrons_per_atom": 3.9, "centre_eV": -3.14, "lower_mark_eV": -6.2, "upper_mark_eV": -0.8}}, "states_at_the_fermi_level_per_eV_per_atom": 0.27, "mean_states_per_eV_per_atom_in_ranges_from_the_fermi_level": {"−1.5 to 0 eV": 0.32, "−0.3 to 0 eV": 0.27, "0 to 0.3 eV": 0.28, "0 to 1.5 eV": 0.35}, "shares_at_the_fermi_level_percent": {"Bi 6p": 25, "Ag 4d": 3, "Bi 6s": 1, "the rest": 71}, "states_at_the_fermi_level_per_eV_per_atom_of_its_element": {"Ag 4d": 0.022, "Bi 6s": 0.022, "Bi 6p": 0.4}}, "ground_state": {"method": "r²SCAN", "program": "our DFT code", "energy_above_hull_meV_per_atom": 98, "magnetic_order": "none"}, "notes_on_the_results": {"notes": ["Within 1.5 eV of the Fermi level the density of states, per eV and atom and averaged over about 0.1 eV, is highest (0.42) at +1.40 eV. Within 1.5 eV of the Fermi level it is lowest (0.26) at +0.05 eV.", "The rest of the states lies in shells that aren't named, such as most elements' outer s, or in no orbital, as between the atoms. At the Fermi level it is so large that the named shells are a poor description. Most metals' empty p shells aren't projected on, so their neighbours' counts and shares take in part of that weight."]}, "run_times": {"this_property": ["Our DFT code, r²SCAN single point with density of states (6 atoms, 484 k-points, 2,400-point k-mesh for the density of states): 56 s on 4 vCPUs (Intel Xeon)."]}}